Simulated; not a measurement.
{"material": "amorphous Sb₄₄S₅₆", "family": "selector and phase-change alloys", "design": {"base": "S", "second": "Sb", "second_percent": 44, "third": null, "third_percent": 0, "fourth": null, "fourth_percent": 0}, "nominal_atomic_percent": {"S": 56.0, "Sb": 44.0}, "method": "A learned potential (a NEP) cooled 6 melts of about 100 atoms (starting temperature 1200 K) at 0.7 K/ps, under 0.3 GPa, and another, PET-MAD, annealed them. r²SCAN+rVV10 then relaxed each glass's atoms and volume at 0 K. The melts were cooled under a load, which was chosen to bring six trial glasses near their measured densities. So fast a quench leaves more disorder than a real glass has, and the composition may really crystallise or unmix. VASP then calculated the cells in r²SCAN+rVV10 at one k-point, without spin. A cell counts as relaxed if no force is over 0.15 eV/Å. A learned potential proposes how the ions follow a strain or a field, and directions in which it slides are pinned. That can leave one cell's modulus a fifth too high. The moduli are Voigt's averages, an upper bound. Neighbours are counted within 0.4 Å of the sum of their covalent radii but not across four-membered rings, and their means are over the atoms. The mean bond length averages each kind of bond's median. The formation energy is from the elements' crystals and molecules, whose runs had their own cutoff and k-meshes, with no correction. The electrons' responses are plain r²SCAN's. The spectrum is of independent electrons on a finer mesh, with the empty bands raised by HSE06's shift. Tauc's line is fitted where α is 100,000 to 400,000 per cm. The index is at 1550 nm, from that spectrum alone. The index leaves out the defects' absorption, below the Tauc gap or under 0.25 eV in r²SCAN. A nearly gapless cell's index can be a fifth from the others'.", "check_against_measurements": {"summary": "Against measurements on chalcogenide films and glasses, this method's mean error, and its root-mean-square error in a change, were: density 3% low and 4% (32 cases, and 1 with no value); Young's modulus 14% low and 20% (32 cases); index 7% high and 11% (18 cases); dielectric constant κ 4% high and 24% (8 cases, and 2 with no value); Tauc gap 22% low and 29% (27 cases). Over amorphous materials of all sorts, they were 1% high and 2% for 50 bond lengths, and 1% high and 13% for 53 coordination numbers. Between like materials the Tauc gap did no better than predicting no change. There were too few cases to judge dielectric constant κ. No formation energy or thermal conductivity was compared.", "properties": {"density": {"bar": "met", "least_change_taken_as_resolved": "10%"}, "Young's modulus": {"bar": "missed, with an error in a change of 20%, against a bar of 13% and 44% for predicting no change", "least_change_taken_as_resolved": "22%"}, "refractive index": {"bar": "missed, with an error in a change of 11%, against a bar of 3.5% and 22% for predicting no change", "least_change_taken_as_resolved": "13%"}, "mean bond length": {"bar": "missed, with an error in a change of 2.7% among films, against a bar of 2% and 22% for predicting no change", "least_change_taken_as_resolved": "4%"}, "mean coordination number": {"bar": "missed, with an error in a change of 13% (15% among films), against a bar of 10% and 69% for predicting no change", "least_change_taken_as_resolved": "17%"}}, "failed": {"Tauc gap, between like materials": "an error in a change of 29%, against a bar of 9% and 24% for predicting no change"}}, "remarks": ["Tauc's line is fitted to the cells' mean r²SCAN spectrum of independent electrons, raised by that much, where α is 100,000 to 400,000 cm⁻¹."], "density_g_per_cm3": {"mean": 4.204, "standard_error": 0.017, "cells": 6}, "youngs_modulus_gpa": {"mean": 19.952, "standard_error": 1.218, "cells": 6}, "refractive_index": {"mean": 2.965, "standard_error": 0.036, "cells": 4}, "static_dielectric_constant": {"mean": 20.392, "standard_error": 1.396, "cells": 3}, "tauc_gap_ev": {"mean": 1.562, "standard_error": 0.078, "cells": 4}, "mean_coordination": {"mean": 2.53, "standard_error": 0.02, "cells": 6}, "mean_bond_length_angstrom": {"mean": 2.531, "standard_error": 0.003, "cells": 6}, "formation_energy_ev_per_atom": {"mean": -0.181, "standard_error": 0.005, "cells": 6}, "reuss_lower_bound_on_youngs_modulus_gpa": 15.593, "neighbours": {"S": {"Sb": {"number": 2.083, "median_distance_angstrom": 2.497}}, "Sb": {"S": {"number": 2.652, "median_distance_angstrom": 2.497}, "Sb": {"number": 0.447, "median_distance_angstrom": 2.943}}}, "spectrum": {"note": "Near and below the gap it includes the defect states that so fast a quench leaves.", "photon_energy_ev": [0.6, 1.1, 1.6, 2.1, 2.6, 3.1, 3.6, 4.1, 4.6], "epsilon_2": [3.119, 0.674, 0.977, 2.615, 5.553, 8.696, 10.778, 11.699, 11.688]}, "notes_on_the_results": {"remarks": ["Cell 3 gave no response to a field. Its gap in r²SCAN is under 0.25 eV, which is too narrow for a finite field.", "HSE06's highest filled and lowest empty levels at Γ, which may be a defect's, lie 1.81, 1.65, 0.55, 1.19 eV apart in the cells. It puts the six levels on each side of the gap 0.40 eV further apart, on average, than r²SCAN does.", "The cells' own indices are 2.887, 2.929, 2.991, 3.050, and those cells' mean density is 4.216 g/cm³."]}, "run_times": ["melt and quench on a learned NEP in LAMMPS, and an anneal on PET-MAD-S 1.6, 6 runs (100 atoms): 1,103 to 1,231 s each on 4 vCPUs (AMD EPYC).", "r²SCAN+rVV10 relaxation in VASP, 6 runs (100 atoms): 849 to 1,474 s each on 16 vCPUs (AMD EPYC).", "r²SCAN response to a field in VASP, 3 runs (100 atoms): 800 to 1,386 s each on 16 vCPUs (AMD EPYC, Intel Xeon).", "r²SCAN+rVV10 force constants in VASP, 3 runs (100 atoms): 394 to 613 s each on 16 vCPUs (AMD EPYC, Intel Xeon).", "r²SCAN+rVV10 elastic constants in VASP, 6 runs (100 atoms): 639 to 1,072 s each on 16 vCPUs (AMD EPYC, Intel Xeon).", "HSE06 levels in VASP, 4 runs (100 atoms): 125 to 227 s each on 16 vCPUs (AMD EPYC, Intel Xeon).", "r²SCAN optical spectrum in VASP, 4 runs (100 atoms): 391 to 460 s each on 16 vCPUs (AMD EPYC, Intel Xeon).", "r²SCAN response to a field in VASP, with no result: 102 s on 16 vCPUs (AMD EPYC)."]}